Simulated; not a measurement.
{"formula": "Au4ZnAl", "space_group": "C2/c", "property": "electric field gradients and quadrupole couplings", "method": {"name": "r²SCAN", "program": "dft", "known_error": "These runs use's own PAW data, which differ from the ground state's."}, "notes": ["The gradients are for atoms at rest. Vzz is the tensor's principal value of largest size. A coupling is the size of eQVzz/h, for the isotope's tabulated quadrupole moment Q (Stone, IAEA, INDC(NDS)-0833, 2021). A site's number counts its element's sites in the structure's order.", "Spin–orbit coupling is left out, which can move the gradients at and beside Au. In our tests it moved some heavy elements' by next to nothing, and Bi's in Bi₂Se₃ by over half."], "caution": "Some of these results are doubtful; see the notes after them.", "values": {"sites": {"Au1": {"Vzz_1e21_V_per_m2": -13.1, "asymmetry": 0.32, "Vzz_axis": "at 77° to its shortest bond (to Al)", "isotope": "197Au", "quadrupole_coupling_size_MHz": 173, "highest_NQR_line_MHz": 87.8}, "Au2": {"Vzz_1e21_V_per_m2": -14.2, "asymmetry": 0.98, "isotope": "197Au", "quadrupole_coupling_size_MHz": 187, "highest_NQR_line_MHz": 108}, "Zn": {"Vzz_1e21_V_per_m2": 3.35, "asymmetry": 0.46, "isotope": "67Zn", "quadrupole_coupling_size_MHz": 9.89, "highest_NQR_line_MHz": 2.86}, "Al": {"Vzz_1e21_V_per_m2": 0.88, "asymmetry": 0.3, "isotope": "27Al", "quadrupole_coupling_size_MHz": 3.1, "highest_NQR_line_MHz": 0.914}}}, "structure": {"cell": {"a": 7.002, "b": 9.985, "c": 6.203, "beta": 108.99}, "sites": [["Au", "8f", 0.1108, 0.194, 0.0917], ["Au", "8f", 0.1965, 0.4123, 0.4212], ["Zn", "4e", 0, 0.6324, 0.25], ["Al", "4e", 0, 0.9666, 0.25]], "relaxed_in": "r²SCAN", "starting_structure": "a calculated one from the Alexandria database"}, "ground_state": {"method": "r²SCAN", "program": "dft", "energy_above_hull_meV_per_atom": 51, "magnetic_order": "none"}, "notes_on_the_results": {"notes": ["By Löwdin's projections in the DFT code, Au1's d orbitals hold 9.70 electrons, and dxy + dx²−y² − (dxz + dyz)/2 − dz² is 0.00, with z along the axis of Vzz; Au2's d orbitals hold 9.74 electrons, and dxy + dx²−y² − (dxz + dyz)/2 − dz² is +0.04, with z along the axis of Vzz. These counts move charge from anions to cations, so they compare only between sites with like neighbours, and to about 0.03 electron. A positive imbalance makes Vzz more positive, but uneven p orbitals, which aren't counted, often outweigh it.", "The gradient at Au1 and Au2 is less sure than the known error says. Those of linear gold(I) were 11 to 38% too small, and those of square-planar gold(III) up to 1.9 mm/s off, most of all where the measured one is near zero.", "At Zn and Al, a coarser mesh of k-points may change the gradient by up to a quarter, or by 0.04 × 10²¹ V/m² where it is small.", "Where the asymmetry is near 1, Vzz's sign and axis say little."]}, "run_times": {"this_property": ["r²SCAN single point with electric field gradients (12 atoms, 1,000 k-points): 64 s on 16 vCPUs (Intel Xeon).", "r²SCAN single point with electric field gradients on a coarser k-mesh as a check (12 atoms, 420 k-points): 66 s on 4 vCPUs (Intel Xeon).", "r²SCAN single point (12 atoms, 420 k-points): 23 s on 16 vCPUs (AMD EPYC).", "Together these used 28 vCPU-minutes."]}}